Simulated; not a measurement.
{"formula": "ZrTi4Co5", "space_group": "P4/mmm", "property": "phonon-limited electrical resistivity", "method": {"name": "An attempt at harmonic phonons and their coupling to each spin's electrons by linear response in PBEsol, without spin–orbit coupling", "program": "dft", "known_error": "It leaves out magnons and disorder of the spins, and in our tests it gave 0.24 to 0.79 times the measured resistivities of seven magnets that are ordered at 300 K, and Fe's current a polarisation of 21%, against 77% measured in a film (arXiv:2412.20531)."}, "notes": ["It's in PBEsol since we don't run r²SCAN's linear response on magnets.", "The remaining notes are on the crystal's structure and ground state.", "r²SCAN puts the magnetic metals Cr, Fe and Co too low in energy beside many of their compounds, so one that has been made can seem unstable, most of all where that element is among its competing phases.", "r²SCAN can give a metal moments that are too large, or that the real one lacks, and can choose the wrong order."], "caution": "The crystal's structure or ground state is in some doubt; see the notes after the results.", "structure": {"cell": {"a": 3.022, "c": 15.266}, "sites": [["Zr", "1a", 0, 0, 0], ["Ti", "2g", 0, 0, 0.208], ["Ti", "2g", 0, 0, 0.4028], ["Co", "1d", 0.5, 0.5, 0.5], ["Co", "2h", 0.5, 0.5, 0.1158], ["Co", "2h", 0.5, 0.5, 0.3061]], "relaxed_in": "r²SCAN", "starting_structure": "a calculated one from the Alexandria database"}, "values": {"resistivity_300K_microohm_cm": null}, "ground_state": {"method": "r²SCAN", "program": "dft", "energy_above_hull_meV_per_atom": 17, "magnetic_order": "ferromagnetic", "kind_of_order_is_decided_in_this_method": false}, "notes_on_the_results": {"notes": ["No value is given. PBEsol loses its moments, so the response would be of another state than the ground state's. Either state may be the real one.", "The remaining notes are on the crystal's structure and ground state.", "The magnetic order is undecided, since the lowest states are too close to rank with confidence."]}, "run_times": {"this_property": ["PBEsol single point, 3 runs (10 atoms): from 13 s (64 k-points, spin-polarised) to 68 s (676 k-points, spin-polarised) on 4 vCPUs (Intel Xeon), summing to 1.7 min.", "PBEsol relaxation (10 atoms, 288 k-points, spin-polarised, 9 steps): 34 s on 16 vCPUs (Intel Xeon).", "Together these used 16 vCPU-minutes."]}}